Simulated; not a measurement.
{"formula": "MgMn3CrO8", "space_group": "Cm", "property": "band gap and magnetic moments under pressure", "method": {"name": "r²SCAN+U (U = 1.7 eV on Mn and 1 eV on Cr), from cells of slightly less and more volume with the shape and atoms relaxed, at 0 K", "program": "dft", "known_error": "In our tests of r²SCAN on nine mostly stiff crystals without moments, the gap's dE/d ln V was on average 1.0 eV from the measured one and its dE/dP 7 meV per GPa, though a soft crystal's error per GPa can be many times that, and those tests say nothing of a magnet's slopes."}, "notes": ["The remaining notes are on the crystal's structure and ground state.", "In our tests on oxides, the gap in r²SCAN with a U missed measured ones by 0.5 eV on average, and was about as often too wide as too narrow.", "r²SCAN+U can choose the wrong magnetic order, or give one to a crystal that really has none."], "caution": "Some of these results are doubtful; see the notes after them.", "values": {"gap_slope_with_pressure_meV_per_GPa": -1.6, "gap_slope_with_log_volume_eV": 0.22, "least_direct_gap_slope_with_log_volume_eV": 0.22, "log_moment_slope_with_log_volume": 0.35, "hydrostatic_bulk_modulus_GPa": 140}, "structure": {"cell": {"a": 10.148, "b": 5.749, "c": 5.814, "beta": 123.03}, "sites": [["Mg", "2a", 0, 0, 0], ["Mn", "2a", 0.3842, 0, 0.1288], ["Mn", "4b", 0.1314, 0.2557, 0.6225], ["Cr", "2a", 0.3836, 0, 0.6217], ["O", "2a", 0.1268, 0, 0.838], ["O", "2a", 0.1464, 0, 0.4118], ["O", "2a", 0.6156, 0, 0.8245], ["O", "2a", 0.6452, 0, 0.4271], ["O", "4b", 0.3618, 0.2271, 0.8609], ["O", "4b", 0.4125, 0.2239, 0.3963]], "relaxed_in": "r²SCAN+U (U = 1.7 eV on Mn and 1 eV on Cr)", "starting_structure": "a calculated one from the Materials Project"}, "ground_state": {"method": "r²SCAN+U", "program": "dft", "energy_above_hull_meV_per_atom": 47, "band_gap_eV": 1.01, "magnetic_order": "antiferromagnetic"}, "notes_on_the_results": {"notes": ["With 2% less and more volume (steps of 0.02 in ln V), and the shape and atoms relaxed, in the same magnetic order, the pressure changes by +2.91 and −2.69 GPa, which is a bulk modulus of 140 GPa. Each 1% of volume changes a by 0.34%, b by 0.32% and c by 0.34%, and the angles too.", "The r²SCAN+U gap changes by −5 meV when squeezed and by +3 meV when stretched, so dE/d ln V is 0.22 eV and dE/dP is −1.6 meV per GPa.", "The least direct gap changes by −6 meV when squeezed and by +3 meV when stretched, so its dE/d ln V is 0.22 eV and its dE/dP is −1.6 meV per GPa. The two sides differ, so that slope is rough.", "The integral of the spin density's size, which is 1.06 μB per atom, changes by −0.68% when squeezed and by +0.72% when stretched, so d ln m/d ln V is 0.35.", "A slope of under 1 eV in the volume is within the method's error, so even its sign is unsure.", "The remaining notes are on the crystal's structure and ground state.", "Learned potentials relaxed some other structures of this formula and put them higher, and DFT didn't calculate them, so one may still be lower."]}, "run_times": {"this_property": ["r²SCAN+U relaxation in a fixed cell, 7 runs (26 atoms, 160 k-points, spin-polarised): from 49 s (2 steps) to 1.7 min (6 steps) on 16 vCPUs (AMD EPYC), summing to 9.1 min.", "r²SCAN+U single point with band energies, 3 runs (26 atoms, 160 k-points, bands at 41 k-points, spin-polarised): 31 to 87 s each on 16 vCPUs, summing to 3.0 min.", "Together these used 3.2 vCPU-hours."]}}